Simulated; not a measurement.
{"formula": "Mg3MnAu4", "space_group": "P4/mmm", "property": "optical response and colour of a metal", "method": {"name": "r²SCAN", "program": "dft", "known_error": "In our tests on 21 metals, its reflectance near 633 nm missed the measured one by 4 percentage points in the median, but by 19 to 28 in copper, TiN and AuAl₂, and in an earlier test by 38 in VN."}, "notes": ["The spectrum is that of independent particles, without local fields or spin–orbit coupling. The free electrons' damping isn't calculated, but taken as 0.1 eV. The transitions between bands are smeared by 0.1 eV, and their lifetimes, which would smooth peaks and dips, are left out.", "A reflectance is a flat surface's at normal incidence, and the colour is that of its mirror reflection in daylight. They and ε are means over polarisations. The film is free-standing and has that mean ε, and the sunlight is AM1.5G. The sphere is far smaller than the wavelength, and a value for a range is a mean over photon energy.", "r²SCAN puts the filled d bands of Au too high, so any transitions from them begin too low, in a true metal by some tenths of an eV. These are the figures of the magnetic order that is given, and can change much with that order. The plasma energy and colour can be far off if the moments are false.", "The lowest plasmon is taken as the first energy at which ε₁ rises through zero with an ε₂ under 2, or under 5 if that zero is sharp.", "The remaining notes are on the crystal's structure and ground state.", "r²SCAN can give a metal moments that are too large, or that the real one lacks, and can choose the wrong order."], "caution": "The crystal's structure or ground state is in some doubt; see the notes after the results.", "values": {"unscreened_plasma_energy_of_free_electrons_eV": 7.54, "least_unscreened_plasma_energy_over_polarisations_eV": 7.37, "polarisation_of_plasmon_and_onset": "none, as they are those of the mean ε", "lowest_plasmon_eV": null, "interband_onset_eV": null, "reflectance_percent": {"450 nm": 75, "550 nm": 80, "633 nm": 82, "650 nm": 82}, "permittivity_at_633_nm": {"ε1": -22, "ε2": 13}, "interband_ε2": {"0.5 eV": 80, "0.75 eV": 52, "1 eV": 32, "1.25 eV": 23, "1.5 eV": 19, "2 eV": 12, "3 eV": 5.1, "5 eV": 3.2}, "plasmonic_quality_−ε1/ε2_at_633_nm": 1.7, "colour_CIELAB": {"L*": 92, "a*": 0, "b*": 4, "C*": 4}, "sunlight_absorbed_by_an_opaque_piece_percent": 18, "daylight_through_a_10_nm_film_percent": 28, "width_of_hyperbolic_range_eV": 0.0, "absorption_of_a_small_sphere_in_water_um2_per_um3": {"400 to 700 nm": 15, "700 to 1350 nm": 2.2}, "mean_interband_ε2_from_800_to_2500_nm": 37}, "structure": {"cell": {"a": 3.266, "c": 12.941}, "sites": [["Mg", "1a", 0, 0, 0], ["Mg", "2g", 0, 0, 0.2533], ["Mn", "1b", 0, 0, 0.5], ["Au", "2h", 0.5, 0.5, 0.1262], ["Au", "2h", 0.5, 0.5, 0.3801]], "relaxed_in": "r²SCAN", "starting_structure": "a calculated one from the Alexandria database"}, "ground_state": {"method": "r²SCAN", "program": "dft", "energy_above_hull_meV_per_atom": 11, "magnetic_order": "ferromagnetic", "kind_of_order_is_decided_in_this_method": false}, "notes_on_the_results": {"notes": ["The free electrons' plasma energy is 7.54 eV (7.6 across c and 7.4 along c). The mean ε₁ first rises through zero at 5.43 eV, but with an ε₂ of 3.6 that is too damped to count as a plasmon. With such a loss a zero counts only if its width is under a fifth of its energy, and this one's width is 5.36 eV. The mean ε has no plasmon up to 23 eV.", "Up to 8 eV, the mean ε₂ of the transitions between bands has a local peak of 4.4 at 5.9 eV. It is already over 1 at 0.3 eV, the lowest energy that is looked at, so no onset is given.", "At 633 nm, depending on the polarisation, it reflects 80% across c and 85% along c, a contrast of 5 points.", "Between 0.5 and 5 eV, a small sphere of it in water absorbs with its most prominent peak at 4.24 eV, where its cross-section for each volume is 151 μm² per μm³ and ε is −2.8 + 2.8i. The sphere's plasmon needs ε₁ near −3.5 and a small ε₂.", "From 5.06 eV to 5.29 eV, ε₁ is negative for one polarisation and positive for another, and that is the widest of several such stretches. But to count as hyperbolic it has to be larger in size than ε₂ in both, and no such range is 0.05 eV wide. Within that stretch it comes nearest at 5.16 eV, where ε is −0.31 + 3.4i across c and 0.17 + 3.5i along c.", "The remaining notes are on the crystal's structure and ground state.", "The magnetic order is undecided, since the lowest states are too close to rank with confidence."]}, "run_times": {"this_property": ["r²SCAN single point with independent-particle optics (8 atoms, 676 k-points, 338-point k-mesh for the optics, 112 bands, k·p interpolation between the k-points, spin-polarised): 2.4 min on 4 vCPUs (AMD EPYC)."]}}